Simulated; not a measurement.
{"formula": "C4H6FKN2O6S", "space_group": "P-1", "property": "effective masses", "method": {"name": "r²SCAN+rVV10 without spin–orbit coupling or phonons, as the bare bands' conductivity masses, averaged over each edge's carriers at 300 K", "program": "The DFT code and BoltzTraP2 26.3.1"}, "notes": ["A carrier's mass is the harmonic mean over directions.", "The distance to the next band is the least at one k-point, among the states within 0.1 eV of the edge.", "A density-of-states mass gives the effective density of states at 300 K, and can lie under the conductivity mass where a band isn't parabolic.", "Values are capped at 50 mₑ. A heavier mass is only rough, and the interpolation's noise can make it far too light.", "Coordinates of k are in the reciprocal axes of the conventional cell.", "The remaining notes are on the crystal's structure and ground state.", "The gap in r²SCAN+rVV10 is typically 20 to 30% too narrow, by our tests."], "caution": "Some of these results are doubtful; see the notes after them.", "structure": {"cell": {"a": 6.538, "b": 8.307, "c": 8.831, "alpha": 70.78, "beta": 74.01, "gamma": 71.89}, "sites": [["K", "2i", 0.1731, 0.152, 0.4166], ["C", "2i", 0.3077, 0.2964, 0.903], ["C", "2i", 0.3754, 0.7169, 0.3336], ["C", "2i", 0.4779, 0.5452, 0.7688], ["C", "2i", 0.4817, 0.8176, 0.1688], ["O", "2i", 0.0485, 0.4835, 0.1934], ["O", "2i", 0.034, 0.7963, 0.116], ["O", "2i", 0.0709, 0.9323, 0.7344], ["O", "2i", 0.1856, 0.3344, 0.6261], ["O", "2i", 0.272, 0.7861, 0.4427], ["O", "2i", 0.4846, 0.6966, 0.7514], ["N", "2i", 0.3552, 0.4552, 0.8985], ["N", "2i", 0.3968, 0.5447, 0.3469], ["H", "2i", 0.0427, 0.0096, 0.8038], ["H", "2i", 0.2082, 0.848, 0.7556], ["H", "2i", 0.2452, 0.231, 1.029], ["H", "2i", 0.2571, 0.5182, 0.9835], ["H", "2i", 0.313, 0.4743, 0.4512], ["H", "2i", 0.365, 0.8585, 0.0871], ["S", "2i", 0.0824, 0.3416, 0.7947], ["F", "2i", 0.4832, 0.0337, 0.8145]], "relaxed_in": "r²SCAN+rVV10", "starting_structure": "a measured one from the Crystallography Open Database"}, "values": {"electron_mass_mₑ": 15, "electron_masses_by_direction_mₑ": {"at 18° from the normal to the ac plane": 7.7, "at 10° from [10−1]": 18, "at 11° from [111]": "over 50"}, "electron_mass_within_layers_mₑ": 15, "electron_density_of_states_mass_mₑ": 14, "effective_density_of_conduction_states_at_300_K_per_cm3": 1.3e+21, "conduction_bottom_at": "zone-boundary point k = (0, 0, 0.5)", "distance_to_the_next_conduction_band_eV": 0.01, "hole_mass_mₑ": 17, "hole_masses_by_direction_mₑ": {"at 10° from [101]": 8.3, "at 11° from [1−10]": 31, "at 12° from [11−1]": 35}, "hole_mass_within_layers_mₑ": 16, "hole_density_of_states_mass_mₑ": 13, "effective_density_of_valence_states_at_300_K_per_cm3": 1.2e+21, "valence_top_at": "near k = (−0.14, 0.44, 0.27)", "distance_to_the_next_valence_band_eV": 0.01}, "ground_state": {"method": "r²SCAN+rVV10", "program": "dft", "energy_above_hull_meV_per_atom": 135, "magnetic_order": "none"}, "notes_on_the_results": {"notes": ["Electrons, whose edge lies at the zone-boundary point k = (0, 0, 0.5): 7.67 mₑ at 18° from the normal to the ac plane, 18.3 at 10° from [10−1] and 96 at 11° from [111], with a harmonic mean of 15.4. Within the layers the mass runs from 8.94 mₑ at 7° from [1−10] to 49.8 at 20° from a, with a harmonic mean of 15.2. Their density-of-states mass, with all bands and valleys, is 13.6 mₑ. At the edge's own wavevector, the next band lies 0.17 eV higher. Among the states within 0.1 eV of the edge, that vertical distance falls to about 0.01 eV.", "The remaining notes are on the crystal's structure and ground state.", "Its volume ends 5% smaller than in the measured structure from which it began. The calculation leaves out thermal and zero-point expansion."], "on_the_method": {"known_error": "We have no test on bands as narrow as its electrons' and holes', whose masses depend strongly on the functional, and whose real carriers often hop as small polarons."}}, "run_times": {"this_property": ["r²SCAN+rVV10 single point with band energies, 5 runs (42 atoms, 24 k-points): from 9 s (bands at 2 k-points) to 42 s (bands at 320 k-points) on 16 vCPUs (AMD EPYC), summing to 2.4 min.", "BoltzTraP2, band interpolation and Boltzmann transport (42 atoms, 8 bands, 285 irreducible k-points): 4 s on 4 vCPUs (AMD EPYC).", "Together these used 38 vCPU-minutes."]}}